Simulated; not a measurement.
{"title": "On CoCl₂(10-14) with one added CoCl₂ unit, one Co atom takes 2 HCOO in exchange for the surface's halide", "sort": "ligand exchange", "process": "A model of a step in thermal atomic layer etching. Materials and reagents are varied systematically, so this pair needn't be a known or workable etch.", "surface": "CoCl₂(10-14) with one added CoCl₂ unit. The reacting atom is the added Co. As prepared it has 4 Cl as neighbours, of which 1 Cl is terminal. But the starting surface here is a rebuilt form that a search found, 0.15 eV below the prepared one in r²SCAN+rVV10, in which the Co atom has moved 2.9 Å and has 4 Cl as neighbours.", "notation": "Each energy is that of its equation's right side less the left, so it's negative where energy is released. What isn't in square brackets is a gas.", "series": [{"series": "On chlorides, heavier halides and chlorinated surfaces, a metal atom takes 2 HCOO in exchange for the surface's halide", "what_changes": "the surface", "here": "CoCl₂(10-14) with one added CoCl₂ unit"}, {"series": "On CoCl₂(10-14) with one added CoCl₂ unit, one Co atom takes 2 of an anionic ligand in exchange for the surface's halide", "what_changes": "the ligand", "here": "HCOO"}, {"series": "On CoCl₂(10-14) with one added CoCl₂ unit, one Co atom takes one HCOO after another", "what_changes": "their number", "here": 2}, {"series": "On chlorides, heavier halides and chlorinated surfaces, a metal atom takes as many HCOO as its valence", "what_changes": "the surface", "here": "CoCl₂(10-14) with one added CoCl₂ unit"}], "method": {"slab": "The slab was cut from the crystal, at r²SCAN+rVV10's lattice, as a stoichiometric and nonpolar one whose ending the learned potential PET-MAD chose. Both its sides were relaxed in r²SCAN+rVV10 before its lowest atoms were held. One formula unit was then put on top, in the lowest place that the potential found, as a model of a rough surface. Its ions start in high spin, all parallel. The searches for lower electronic states keep that order, and no Hubbard U is used. For this record DFT relaxed all but the 18 held atoms of the slab's 75 (Co₂₅Cl₅₀), in a periodic cell of 12.70 by 12.70 Å at 67° (1.49 nm²) that is 30 Å high.", "dft": "Plane-wave PAW DFT in our DFT code, with a cutoff of 570 eV (around which the plane waves fade out), the Γ point alone, Gaussian smearing of 0.02 eV and a dipole correction. Each gas is one molecule in a box, at the same cutoff. Structures were converged on r²SCAN+rVV10's own forces, to 0.03 eV/Å unless a doubt says otherwise, by our optimiser, in which a learned potential only chooses the next point. Each energy is then a single point with a search for lower electronic states, magnetic ones included. The values in HSE06-D3(BJ), rev-vdW-DF2, RPBE and ωB97M-V are such single points on r²SCAN+rVV10's structures, and not those methods' own minima or saddles. RPBE has no dispersion term, so can put a state that dispersion binds, as it does a large adsorbed molecule, far too high.", "search": "Each changed surface was searched with the potential PET-MAD-S 1.6, learned from r²SCAN without spin, with D3(BJ) added, in 144 to 480 relaxations from random starts, short hot dynamics, ligands placed anew and hops of anions. That potential was shown Mg in place of Co, and Zn for the reacting atom. The lowest forms were then annealed and ranked again by a second learned potential, for further starts. Only forms in which every ligand is whole and bonded to the reacting atom, and no other metal atom has moved by over 1.6 Å, were counted. Those counts include a deeper search, from new starts and with more moves of anions, for the surface with 2 HCOO on its Co atom and 2 Cl fewer and the surface without its Co atom and 2 Cl. The vacancy was also searched without the limit on moves, which gained 0.1 eV at most. More starts were then made from these states' forms and their relatives' (with other ligands, or more or fewer, on this slab or a like one), and most were first relaxed and ranked with a second learned potential. Such a start led DFT to the given form of [the starting surface]. This record's counts and times leave out that ranking, and the starts that weren't kept. Molecules' shapes and spins were searched with the learned potential OrbMol-v2. DFT relaxed the lowest one or few of each, and its own lowest is given. A lower form may exist.", "crystal": "The bulk crystal is CoCl₂ in the space group R-3m, relaxed in r²SCAN+rVV10, with a 7×7×7 mesh of k-points. It starts as a ferromagnet, and its largest moment in μB ends at 2.7 in HSE06-D3(BJ), 2.5 in RPBE, 2.5 in rev-vdW-DF2, 2.6 in r²SCAN+rVV10 and 2.7 in ωB97M-V."}, "known_errors": ["This sort missed our check against the temperatures at which chlorosilanes and TiCl₄ begin to etch fluoride powders, which tests only an order. Over 17 cases, the energy of an atom's whole removal from one flat face in r²SCAN+rVV10 put 28 of 38 like pairs (74%) in the measured order, where the mark was 75% and chance gives 50%. Those cases rest on seven slabs, and no other ligand or sort of surface was tested.", "A search with twice the effort and another seed led DFT to a form of one of the changed surfaces over 0.1 eV lower in 11 of 46 repeated cases (by up to 1.33 eV). Those repeats were made without any deeper search. On halides, slabs with 1.5 to 2.1 times the atoms changed 12 cases' energies by 0.076 eV on average (2.1% of their mean size), and by at most 0.22. VASP, on the same structures and where it found the same total moments, changed 26 cases' energies by 0.035 eV on average (1.3% of their mean size), and by at most 0.18. A finer k-mesh changed 24 cases' energies by 0.007 eV on average (0.2% of their mean size), and by at most 0.08.", "With two or more ligands on the atom, one search alone can miss a far lower form. ", "Molecules and crystals passed our check of the changes between like cases, against measured or tabulated enthalpies, which include the vibrations that these energies lack. r²SCAN+rVV10's mean errors, with their shares of the enthalpies' mean size, were 0.17 eV (5%) for 19 sublimations of halides, 0.10 eV (9%) for 13 gaseous dimers and adducts, 0.31 eV (33%) for 9 gas reactions that each exchange two to four F for Cl (half of it from InF₃ alone) and 0.33 eV (35%) for 4 reactions that form gaseous acetylacetonates. In the first two groups its values mostly lie above the enthalpies. On r²SCAN+rVV10's structures the four shares were 4, 8, 50 and 52% in HSE06-D3(BJ); 11, 10, 39 and 46% in rev-vdW-DF2; 43, 42, 41 and 53% in RPBE; 4, 5, 35 and 24% in ωB97M-V.", "Energies are electronic ones, extrapolated to no smearing, with no zero-point, thermal or entropy terms and no spin–orbit coupling. They hold for this slab and coverage, and the slab's size wasn't varied for this case.", "These are differences between minima. No barrier was calculated, nor any decomposition of the ligands, and each gas is the one written molecule, though some would condense or form larger ones."], "values": [{"quantity": "energy to take up the last ligand from its acid", "definition": "[the surface with 1 HCOO on its Co atom and 1 Cl fewer] + HCOOH → [the surface with 2 HCOO on its Co atom and 2 Cl fewer] + HCl", "eV": {"r²SCAN+rVV10": -0.19, "HSE06-D3(BJ)": -0.04, "rev-vdW-DF2": 0.04, "RPBE": 0.35}, "agreement": "The 3 methods with dispersion disagree on the sign, and span 0.23 eV, or 121% of r²SCAN+rVV10's value. RPBE, without dispersion, has the opposite sign to r²SCAN+rVV10."}, {"quantity": "energy for the atom to leave with its ligands", "definition": "[the surface with 2 HCOO on its Co atom and 2 Cl fewer] → [the surface without its Co atom and 2 Cl] + Co(HCOO)₂", "eV": {"r²SCAN+rVV10": 2.16, "HSE06-D3(BJ)": 1.96, "rev-vdW-DF2": 1.89, "RPBE": 0.6, "ωB97M-V": 2.1}, "agreement": "The 4 methods with dispersion agree on the sign, and span 0.27 eV, or 13% of r²SCAN+rVV10's value. RPBE, without dispersion, has the same sign as r²SCAN+rVV10."}, {"quantity": "energy for the atom to leave as its plain halide", "definition": "[the starting surface] → [the surface without its Co atom and 2 Cl] + CoCl₂", "eV": {"r²SCAN+rVV10": 1.56, "HSE06-D3(BJ)": 1.38, "rev-vdW-DF2": 1.44, "RPBE": 0.37, "ωB97M-V": 1.33}, "agreement": "The 4 methods with dispersion agree on the sign, and span 0.23 eV, or 15% of r²SCAN+rVV10's value. RPBE, without dispersion, has the same sign as r²SCAN+rVV10."}, {"quantity": "energy of the whole removal from this site", "definition": "[the starting surface] + 2 HCOOH → [the surface without its Co atom and 2 Cl] + Co(HCOO)₂ + 2 HCl", "eV": {"r²SCAN+rVV10": 1.93, "HSE06-D3(BJ)": 1.79, "rev-vdW-DF2": 1.99, "RPBE": 1.09, "ωB97M-V": 1.62}, "agreement": "The 4 methods with dispersion agree on the sign, and span 0.37 eV, or 19% of r²SCAN+rVV10's value. RPBE, without dispersion, has the same sign as r²SCAN+rVV10."}, {"quantity": "energy of the whole removal from the bulk crystal", "definition": "[one Co atom's share of the bulk crystal] + 2 HCOOH → Co(HCOO)₂ + 2 HCl", "eV": {"r²SCAN+rVV10": 2.67, "HSE06-D3(BJ)": 2.76, "rev-vdW-DF2": 2.44, "RPBE": 1.49, "ωB97M-V": 2.67}, "agreement": "The 4 methods with dispersion agree on the sign, and span 0.32 eV, or 12% of r²SCAN+rVV10's value. RPBE, without dispersion, has the same sign as r²SCAN+rVV10."}], "notes": ["With 1 HCOO, the Co atom has moved 3.4 Å from its place in the rebuilt surface.", "With 2 HCOO, the Co atom has moved 3.2 Å from its place in the rebuilt surface.", "In RPBE and rev-vdW-DF2 a slab has next to no gap where r²SCAN+rVV10 gives it one, so those values are less sure.", "HSE06-D3(BJ)'s values are less sure, since the program warned of the starting surface, the surface with 1 HCOO on its Co atom and 1 Cl fewer, the surface with 2 HCOO on its Co atom and 2 Cl fewer and the surface without its Co atom and 2 Cl (dispersion reference change).", "RPBE's values are less sure, since the program warned of Co(HCOO)₂ (changed orbitals)."], "states": {"about": "All of these are r²SCAN+rVV10's, unless a key names another method. An atom's number is its place in the cell, and a bonded neighbour is any atom within about 1.3 times the sum of the covalent radii. Atoms' moments are Hirshfeld's. A slab's gap and edges are those of the whole thin slab at its k-points, surface states and underside included, so they aren't the material's own. Where a molecule has no bound empty level, its LUMO is a state of its box. The dipole is the whole cell's, and is positive where its positive end is on top. Numbers differ from state to state. Positions are those of the reacting atom, its ligands and their bonded neighbours, or of the atoms around a vacancy, with the vacuum along +z.", "each": [{"state": "the starting surface", "formula": "Co₂₅Cl₅₀", "other_starts_relaxed_by_dft_lie_higher_by_eV": [0.15], "bonded_neighbours_Å": {"Co73": "Cl74 2.19, Cl75 2.19, Cl63 2.30, Cl45 2.39"}, "bonds_that_tie_it_to_the_surface_Å": {"Co73": [2.19, 2.19, 2.3, 2.39]}, "bader_charges_e": {"Co73": 1.1}, "moments_muB": {"cell": 75.0, "Co73": 2.51, "sizes on the other Co": "2.62 to 2.64"}, "gap_eV": {"r²SCAN+rVV10": 1.24, "HSE06-D3(BJ)": 3.71}, "band_edges_from_the_vacuum_eV": {"r²SCAN+rVV10": {"highest_filled": -6.59, "lowest_empty": -5.35}, "HSE06-D3(BJ)": {"highest_filled": -7.79, "lowest_empty": -4.08}}, "dipole_e_Å": -0.15, "positions_Å": "Cl45 9.24 -4.32 13.93; Cl63 7.39 -1.58 14.16; Co73 8.33 -3.00 15.70; Cl74 10.11 -1.91 16.36; Cl75 6.64 -4.23 16.36"}, {"state": "the surface with 1 HCOO on its Co atom and 1 Cl fewer", "formula": "Co₂₅CHO₂Cl₄₉", "other_starts_relaxed_by_dft_lie_higher_by_eV": [0.11, 0.15, 0.29], "bonded_neighbours_Å": {"Co72": "O75 1.97, Cl74 2.13, Cl73 2.28, Cl62 2.34"}, "bonds_that_tie_it_to_the_surface_Å": {"Co72": [2.28, 2.34]}, "ligands'_bonds_to_metal_atoms_Å": ["HCOO: O75–Co72 1.97, O77–Co15 2.14, O77–Co17 2.05"], "rise_from_its_starting_place_Å": 0.14, "bader_charges_e": {"Co72": 1.22, "O75": -1.24, "O77": -1.25, "sum over the ligands": -0.7}, "moments_muB": {"cell": 75.0, "Co72": 2.6, "sizes on the other Co": "2.62 to 2.65"}, "gap_eV": {"r²SCAN+rVV10": 0.48, "HSE06-D3(BJ)": 2.98}, "dipole_e_Å": -0.57}, {"state": "the surface with 2 HCOO on its Co atom and 2 Cl fewer", "formula": "Co₂₅C₂H₂O₄Cl₄₈", "other_starts_relaxed_by_dft_lie_higher_by_eV": [0.3, 0.37], "bonded_neighbours_Å": {"Co72": "O78 1.92, O74 1.97, Cl73 2.25, Cl62 2.28"}, "bonds_that_tie_it_to_the_surface_Å": {"Co72": [2.25, 2.28]}, "ligands'_bonds_to_metal_atoms_Å": ["HCOO: O74–Co72 1.97, O76–Co15 2.16, O76–Co17 2.07", "HCOO: O78–Co72 1.92, O80–Co10 1.98"], "rise_from_its_starting_place_Å": 0.11, "bader_charges_e": {"Co72": 1.28, "O74": -1.23, "O76": -1.26, "O78": -1.22, "O80": -1.26, "sum over the ligands": -1.37}, "moments_muB": {"cell": 75.0, "Co72": 2.63, "sizes on the other Co": "2.62 to 2.65"}, "gap_eV": {"r²SCAN+rVV10": 1.24, "HSE06-D3(BJ)": 3.87}, "band_edges_from_the_vacuum_eV": {"r²SCAN+rVV10": {"highest_filled": -6.21, "lowest_empty": -4.97}, "HSE06-D3(BJ)": {"highest_filled": -7.5, "lowest_empty": -3.63}}, "dipole_e_Å": 0.14, "positions_Å": "Co10 12.64 0.17 13.95; Co15 9.75 -2.10 13.92; Co17 6.76 -3.75 13.62; Cl62 10.19 0.42 13.68; Co72 9.52 -0.05 15.81; Cl73 9.86 -2.22 16.29; O74 7.59 -0.14 15.46; C75 7.01 -1.01 14.78; O76 7.60 -1.93 14.10; H77 5.92 -1.01 14.76; O78 10.63 1.04 16.94; C79 11.88 0.91 16.77; O80 12.44 0.19 15.92; H81 12.51 1.49 17.46"}, {"state": "HCOOH", "formula": "CH₂O₂", "bonded_neighbours_Å": {"H1": "O2 0.97"}, "bader_charges_e": {"H1": 0.59, "O4": -1.21}}, {"state": "HCl", "formula": "HCl", "bonded_neighbours_Å": {"H1": "Cl2 1.28"}, "bader_charges_e": {"H1": 0.29, "Cl2": -0.29}}, {"state": "the surface without its Co atom and 2 Cl", "formula": "Co₂₄Cl₄₈", "other_starts_relaxed_by_dft_lie_higher_by_eV": [1.27], "bonded_neighbours_Å": {"Cl62": "Co15 2.32, Co17 2.32", "Cl45": "Co7 2.42, Co17 2.49, Co15 2.49", "Co17": "Cl62 2.32, Cl63 2.32, Cl47 2.35, Cl49 2.49, Cl45 2.49", "Co15": "Cl62 2.32, Cl72 2.32, Cl44 2.35, Cl60 2.49, Cl45 2.49", "Cl72": "Co10 2.32, Co15 2.32", "Co10": "Cl61 2.32, Cl72 2.32, Cl58 2.35, Cl60 2.49, Cl59 2.49"}, "moments_muB": {"cell": 72.0, "sizes on the other Co": "2.62 to 2.64"}, "gap_eV": {"r²SCAN+rVV10": 1.56, "HSE06-D3(BJ)": 3.9}, "dipole_e_Å": 0.01, "positions_Å": "Co10 17.50 11.90 13.64; Co15 14.56 9.95 13.64; Co17 11.62 8.00 13.64; Cl45 14.06 7.51 13.74; Cl62 12.31 10.15 14.15; Cl72 15.25 12.10 14.15"}, {"state": "Co(HCOO)₂", "formula": "CoC₂H₂O₄", "other_starts_relaxed_by_dft_lie_higher_by_eV": [0.07], "bonded_neighbours_Å": {"Co1": "O4 2.01, O8 2.01, O6 2.01, O2 2.01, C7 2.32, C3 2.32"}, "bader_charges_e": {"Co1": 1.31, "O2": -1.21, "O4": -1.21, "O6": -1.21, "O8": -1.21}, "moments_muB": {"molecule": 3.0, "Co1": 2.65}, "homo_lumo_gap_eV": {"r²SCAN+rVV10": 2.32, "HSE06-D3(BJ)": 5.23}, "positions_Å": "Co1 7.93 9.49 8.00; O2 7.74 11.49 7.91; C3 9.00 11.55 7.99; O4 9.68 10.48 8.08; H5 9.51 12.52 7.98; O6 7.22 7.96 6.91; C7 6.84 7.44 8.00; O8 7.06 8.04 9.09; H9 6.32 6.47 8.00"}, {"state": "CoCl₂", "formula": "CoCl₂", "bonded_neighbours_Å": {"Co1": "Cl2 2.06, Cl3 2.06"}, "bader_charges_e": {"Co1": 1.06, "Cl3": -0.53}, "moments_muB": {"molecule": 3.0, "Co1": 2.58, "Cl2": 0.21, "Cl3": 0.21}}]}, "run_times": ["r²SCAN+rVV10 relaxation in our DFT code, with the learned potential PET-MAD choosing the steps, 14 runs (72 to 81 atoms): 349 to 1,779 s each on 16 vCPUs (AMD EPYC, AMD EPYC 9755, Intel Xeon).", "r²SCAN+rVV10 single point in our DFT code, with a search for lower electronic states, 14 runs (72 to 81 atoms): 265 to 1,141 s each on 16 vCPUs (AMD EPYC, AMD EPYC 9755, Intel Xeon, Intel Xeon 6975P-C, Intel Xeon Platinum 8488C).", "search for low forms with the learned potential PET-MAD and D3(BJ), 7 runs (72 to 81 atoms): 522 to 2,062 s each on 16 vCPUs (AMD EPYC, Intel Xeon).", "search for low forms with the learned potential PET-MAD and D3(BJ) (75 atoms): 936 s on 32 vCPUs (AMD EPYC).", "rev-vdW-DF2 single point in our DFT code, with a search for lower electronic states, 5 runs (72 to 81 atoms): 110 to 640 s each on 16 vCPUs (AMD EPYC, AMD EPYC 9755).", "RPBE single point in our DFT code, with a search for lower electronic states, 5 runs (72 to 81 atoms): 76 to 450 s each on 16 vCPUs (AMD EPYC, AMD EPYC 9755, Intel Xeon).", "HSE06-D3(BJ) single point in our DFT code, with a search for lower electronic states, 4 runs (72 to 81 atoms): 45 to 62 s each on one H100.", "ωB97M-V single point in our DFT code, with a search for lower electronic states, 3 runs (72 to 81 atoms): 128 to 149 s each on one H100.", "anneals by molecular dynamics, and relaxations with a learned potential, and not DFT, 4 runs (72 to 81 atoms): 62 to 110 s each on one shared H100.", "HSE06-D3(BJ) single point in our DFT code, with a search for lower electronic states (78 atoms): 41 s on one H200.", "search for a molecule's low forms with the learned potential OrbMol-v2, 4 runs (2 to 9 atoms): 9 to 26 s each on 8 vCPUs (AMD EPYC, Intel Xeon).", "r²SCAN+rVV10 relaxation of a molecule in our DFT code, with the learned potential OrbMol-v2 choosing the steps, 5 runs (2 to 9 atoms): 13 to 629 s each on 16 vCPUs (AMD EPYC, Intel Xeon).", "r²SCAN+rVV10 single point of a molecule in our DFT code, with a search for lower electronic states, 3 runs (2 to 5 atoms): 37 to 79 s each on 8 vCPUs (AMD EPYC).", "rev-vdW-DF2 single point of a molecule in our DFT code, with a search for lower electronic states, 3 runs (2 to 5 atoms): 21 to 40 s each on 8 vCPUs (AMD EPYC).", "RPBE single point of a molecule in our DFT code, with a search for lower electronic states, 3 runs (2 to 5 atoms): 9 to 25 s each on 8 vCPUs (AMD EPYC).", "HSE06-D3(BJ) single point of a molecule in our DFT code, with a search for lower electronic states, 2 runs (2 to 5 atoms): 17 to 28 s each on 8 vCPUs (AMD EPYC).", "ωB97M-V single point of a molecule in our DFT code, with a search for lower electronic states, 2 runs (2 to 5 atoms): 60 to 72 s each on 8 vCPUs (AMD EPYC).", "ωB97M-V single point in our DFT code, with a search for lower electronic states (72 atoms): 126 s on one H200.", "r²SCAN+rVV10 single point of a molecule in our DFT code, with a search for lower electronic states, 2 runs (9 atoms): 218 to 339 s each on 16 vCPUs (AMD EPYC, Intel Xeon).", "rev-vdW-DF2 single point of a molecule in our DFT code, with a search for lower electronic states (9 atoms): 73 s on 16 vCPUs (AMD EPYC).", "RPBE single point of a molecule in our DFT code, with a search for lower electronic states (9 atoms): 67 s on 16 vCPUs (Intel Xeon).", "HSE06-D3(BJ) single point of a molecule in our DFT code, with a search for lower electronic states, 2 runs (3 to 9 atoms): 12 to 17 s each on one H200.", "ωB97M-V single point of a molecule in our DFT code, with a search for lower electronic states, 2 runs (3 to 9 atoms): 27 to 34 s each on one H200.", "r²SCAN+rVV10 single point of the bulk crystal in our DFT code, with a search for lower electronic states (3 atoms): 8 s on 16 vCPUs (AMD EPYC).", "rev-vdW-DF2 single point of the bulk crystal in our DFT code, with a search for lower electronic states (3 atoms): 6 s on 16 vCPUs (AMD EPYC).", "RPBE single point of the bulk crystal in our DFT code, with a search for lower electronic states (3 atoms): 6 s on 16 vCPUs (AMD EPYC).", "HSE06-D3(BJ) single point of the bulk crystal in our DFT code, with a search for lower electronic states (3 atoms): 100 s on 16 vCPUs (AMD EPYC).", "ωB97M-V single point of the bulk crystal in our DFT code, with a search for lower electronic states (3 atoms): 30 s on one H200."]}